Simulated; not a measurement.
{"formula": "AgGaS2", "space_group": "I-42d", "property": "the elastic constants, and the bulk, shear and Young's moduli, in HSE06", "method": {"name": "small strains in HSE06, starting from the crystal as relaxed in HSE06", "program": "dft", "run_in": "HSE06", "as_run": ["The DFT code strained the relaxed crystal in HSE06. Its stresses are corrected for a coarse k-mesh by runs of r²SCAN."], "in_general": "The crystal is relaxed in HSE06, with D3 dispersion if its ground state is in HSE06+D3 or has layers, chains or molecules, and strained slightly along each independent direction, in its magnetic order. Each cell's atoms are relaxed on a coarse k-mesh, and r²SCAN's change of stress on a fine one corrects for that, except in magnetic, correlated or nearly gapless insulators. The moduli are Hill's means at 0 K. The DFT code relaxes the crystal and each strained cell's atoms, and gives the stresses. Our own scripts combine them and fit the constants."}, "notes": ["The DFT code strained the relaxed crystal in HSE06. Its stresses are corrected for a coarse k-mesh by runs of r²SCAN."], "values": {"bulk_modulus_in_HSE06_in_GPa": 65, "shear_modulus_in_HSE06_in_GPa": 23, "Young's_modulus_in_HSE06_in_GPa": 61}, "structure": {"cell": {"a": 5.77, "c": 10.461}, "sites": [["Ag", "4a", 0, 0, 0], ["Ga", "4b", 0, 0, 0.5], ["S", "8d", 0.2908, 0.25, 0.125]], "relaxed_in": "HSE06", "starting_structure": "a measured one from the Crystallography Open Database"}, "notes_on_the_results": {"notes": ["Elastic constants in GPa (atoms relaxed under strains of about 1%, x along a and y in the plane of a and b): C₁₁ = 87.2, C₁₂ = 54.6, C₁₃ = 55.3, C₃₃ = 78.3, C₄₄ = 28.9, C₆₆ = 33.8.", "A polycrystal, by Hill's mean: bulk modulus 64.7 GPa, shear modulus 22.6 GPa, Young's modulus 60.7 GPa, Poisson's ratio 0.34.", "Held at the hybrid's lattice and not its own, and with its atoms relaxed, r²SCAN gives a bulk modulus of 64.8 GPa and a shear modulus of 21.0 GPa."]}, "run_times": {"this_calculation": ["r²SCAN relaxation in a fixed cell for the elastic constants, 3 runs (8 atoms, 5×5×5 k-mesh): from 56 s (3 steps) to 1.9 min (5 steps) on 4 vCPUs (Intel Xeon), summing to 4.7 min.", "r²SCAN relaxation in a fixed cell for the elastic constants, 2 runs (8 atoms, 5×5×5 k-mesh): 28 s (7 steps) and 56 s (5 steps) on 16 vCPUs (Intel Xeon).", "HSE06 relaxation in a fixed cell for the elastic constants, 4 runs (8 atoms, 32 k-points): from 45 s (3 steps) to 7.8 min (4 steps) on 16 vCPUs (Intel Xeon), summing to 12 min.", "r²SCAN single point for the elastic constants, 8 runs (8 atoms): from 5 s (32 k-points) to 21 s (5×5×5 k-mesh) on 4 vCPUs (Intel Xeon), summing to 94 s.", "Together these used 4.0 vCPU-hours."]}}